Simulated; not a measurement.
{"formula": "NaLiBr2", "space_group": "I-42d", "property": "relaxed structure and formation energy", "method": {"name": "r²SCAN+rVV10", "program": "dft"}, "notes": ["DFT took every step of the relaxation. No distortion of lower symmetry was looked for, except any that an order of spins or orbitals brings, so the crystal may be unstable against one.", "The hull is built from a list of measured and predicted phases of these elements, in the same method. Most of those were relaxed by a learned potential and then loosely by DFT, which in a few left the potential's cell as it was.", "The formation energy is relative to bcc Na, bcc Li and solid Br₂.", "The gap of a halide in r²SCAN+rVV10 is typically 25 to 35% too narrow, by our tests."], "values": {"formation_energy_eV_per_atom": -1.694, "energy_above_hull_meV_per_atom": 74, "cohesive_energy_eV_per_atom": 3.12, "band_gap_eV": 4.98, "gap_is_direct": true, "least_direct_gap_eV": 4.98, "density_g_per_cm3": 2.74, "volume_Å3_per_atom": 28.72, "magnetic_order": "none", "dimensions_of_bonding": 3, "is_polar": false, "nearest_neighbours_Å": {"Li–Br": 2.52, "Na–Br": 2.81}, "neighbours": {"Na": "4 Br at 2.81 Å [NaBr₄ tetrahedron, angles 105 to 118°]", "Li": "4 Br at 2.52 Å [LiBr₄ tetrahedron]", "Br": "2 Li at 2.52 Å (116° apart) and 2 Na at 2.81 Å"}, "lowest_mixture_of_other_formulas": [{"formula": "LiBr", "space_group": "Fm-3m", "share_of_atoms": 0.5, "formation_energy_eV_per_atom": -1.736, "structure_is_from": "the Materials Project"}, {"formula": "NaBr", "space_group": "Fm-3m", "share_of_atoms": 0.5, "formation_energy_eV_per_atom": -1.8, "structure_is_from": "the Materials Project"}], "energy_above_that_mixture_meV_per_atom": 74, "lower_form_from_a_second_start": {"space_group": "I-42d", "cell": {"a": 6.92, "c": 8.736}, "sites": [["Na", "4a", 0, 0, 0], ["Li", "4b", 0, 0, 0.5], ["Br", "8d", 0.2852, 0.25, 0.125]]}}, "structure": {"cell": {"a": 6.317, "c": 11.516}, "sites": [["Na", "4a", 0, 0, 0], ["Li", "4b", 0, 0, 0.5], ["Br", "8d", 0.2891, 0.25, 0.125]], "relaxed_in": "r²SCAN+rVV10", "before_relaxation": {"source": "a calculated one from the Alexandria database", "space_group": "I-42d", "cell": {"a": 6.415, "c": 11.793}, "sites": [["Na", "4a", 0, 0, 0], ["Li", "4b", 0, 0, 0.5], ["Br", "8d", 0.2895, 0.25, 0.125]]}}, "notes_on_the_results": {"notes": ["Through its 4 Br, Na shares corners with 4 Na (Na–Br–Na 99°) and 8 Li. Through its 4 Br, Li shares corners with 8 Na and 4 Li (Li–Br–Li 116°).", "Started from a learned potential's guess instead, DFT relaxes the crystal into another form, with space group I-42d and 26.15 Å³ per atom, which is 6 meV per atom lower.", "Neighbours in that form: Na has 4 Br at 2.84 Å [NaBr₄, with angles of 98 and 135°]. Li has 4 Br at 2.53 Å [LiBr₄, with angles of 101 and 129°]. Br has 2 Li at 2.53 Å (108° apart) and 2 Na at 2.84 Å.", "The other values and the later notes are of the crystal, and not of that form.", "Another structure of this formula, one from Alexandria in space group Pnma, lies 32 meV per atom below the crystal. That structure has a formation energy of −1.726 eV per atom and 25.3 Å³ per atom, and is listed with 16 atoms in its primitive cell. On its own mesh of k-points, that structure's gap is 4.9 eV in r²SCAN+rVV10.", "No moments survive from a start with parallel spins.", "The band gap is direct, at Γ."], "on_the_method": {"known_error": "On compounds with a large volume per atom in our tests, it missed measured formation enthalpies by 0.06 eV per atom and volumes by 1.7% on average. Its competing phases and elements may have used any of our builds. Put on one zero, their energies agreed within 0.13 meV per atom in nine of ten, but about one magnetic run in fifty ended in another state."}}, "run_times": {"relaxation_and_ground_state": ["The learned potential PET-MAD, first guess at the structure, which DFT may not use (8 atoms): 13 s on 4 vCPUs (AMD EPYC).", "r²SCAN+rVV10 single point, 4 runs (8 atoms): from 10 s (192 k-points) to 13 s (75 k-points, spin-polarised) on 4 vCPUs (Intel Xeon), summing to 46 s.", "r²SCAN+rVV10 relaxation, 4 runs (8 atoms): from 9 s (3×3×3 k-mesh, 5 steps) to 13 s (75 k-points, 6 steps) on 4 vCPUs (Intel Xeon), summing to 41 s.", "r²SCAN+rVV10 single point with band energies, 2 runs (8 atoms, 36 k-points): 7 s (bands at 3 k-points) and 12 s (bands at 49 k-points) on 4 vCPUs (Intel Xeon).", "Together these used 7.9 vCPU-minutes."]}}